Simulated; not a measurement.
{"formula": "Mg3PdZn8", "space_group": "R3m", "property": "relaxed structure and formation energy", "method": {"name": "r²SCAN", "program": "dft", "known_error": "On alloys and other crystals with few anions or none in our tests, it missed measured formation enthalpies by 0.05 eV per atom and volumes by 1.5% on average. Its competing phases and elements may have used any of our builds. Put on one zero, their energies agreed within 0.13 meV per atom in nine of ten, but about one magnetic run in fifty ended in another state."}, "notes": ["A learned potential took the relaxation's first steps, and DFT finished it. No distortion of lower symmetry was looked for, except any that an order of spins or orbitals brings, so the crystal may be unstable against one.", "The hull is built from a list of measured and predicted phases of these elements, in the same method. Most of those were relaxed by a learned potential and then loosely by DFT, which in a few left the potential's cell as it was.", "In our tests the cohesive energies of 22 transition metals missed by 0.4 eV per atom on average, and a compound carries its elements' errors in proportion.", "The states at the Fermi level are averaged over about 0.1 eV.", "A label such as Mg1 counts that element's sites, in the structure's order.", "The formation energy is relative to hcp Mg, fcc Pd (ferromagnetic in r²SCAN, unlike the real metal; the moments lower that metal by about 10 meV per Pd atom) and hcp Zn.", "Our list of phases has no other structure of this formula, so none was compared."], "structure": {"cell": {"a": 5.063, "c": 24.776}, "sites": [["Mg", "3a", 0, 0, 0], ["Mg", "3a", 0, 0, 0.1276], ["Mg", "3a", 0, 0, 0.5085], ["Pd", "3a", 0, 0, 0.6279], ["Zn", "3a", 0, 0, 0.3155], ["Zn", "3a", 0, 0, 0.8154], ["Zn", "9b", 0.1665, 0.8335, 0.9003], ["Zn", "9b", 0.168, 0.832, 0.3974]], "relaxed_in": "r²SCAN", "before_relaxation": {"source": "a calculated one from the Alexandria database", "space_group": "R3m", "cell": {"a": 5.144, "c": 25.012}, "sites": [["Mg", "3a", 0, 0, 0], ["Mg", "3a", 0, 0, 0.1281], ["Mg", "3a", 0, 0, 0.5089], ["Pd", "3a", 0, 0, 0.6292], ["Zn", "3a", 0, 0, 0.3154], ["Zn", "3a", 0, 0, 0.8157], ["Zn", "9b", 0.1667, 0.8333, 0.9001], ["Zn", "9b", 0.1676, 0.8324, 0.398]]}}, "values": {"formation_energy_eV_per_atom": -0.22, "energy_above_hull_meV_per_atom": 34, "cohesive_energy_eV_per_atom": 1.97, "band_gap_eV": 0.0, "states_at_fermi_level_per_eV_per_atom": 0.27, "unenhanced_sommerfeld_coefficient_mJ_per_K2_per_mol_of_atoms": 0.64, "density_g_per_cm3": 6.36, "volume_Å3_per_atom": 15.28, "magnetic_order": "none", "dimensions_of_bonding": 3, "is_polar": true, "nearest_neighbours_Å": {"Zn–Zn": 2.5, "Mg–Zn": 2.87, "Pd–Zn": 2.93}, "neighbours": {"Mg1": "12 Zn (3 at 2.87, 3 at 2.96 and 6 at 2.99 Å), 3 Pd at 3.08 Å and 1 Mg at 3.16 Å", "Mg2": "12 Zn (3 at 2.97, 6 at 2.98 and 3 at 3.01 Å) and 4 Mg (3 at 3.15 and 1 at 3.16 Å)", "Mg3": "12 Zn (6 at 2.92, 3 at 3.00 and 3 at 3.12 Å), 1 Pd at 2.96 Å and 3 Mg at 3.15 Å", "Pd": "12 Zn (3 at 2.93, 6 at 2.95 and 3 at 2.97 Å) and 4 Mg (1 at 2.96 and 3 at 3.08 Å)", "Zn1": "6 Zn (3 at 2.50 and 3 at 2.51 Å), 3 Mg at 2.96 Å and 3 Pd at 2.97 Å [icosahedron]", "Zn2": "6 Zn (3 at 2.55 and 3 at 2.56 Å) and 6 Mg (3 at 2.97 and 3 at 3.00 Å) [icosahedron]", "Zn3": "6 Zn (1 at 2.50, 4 at 2.53 and 1 at 2.56 Å), 4 Mg (1 at 2.87, 2 at 2.92 and 1 at 3.01 Å) and 2 Pd at 2.95 Å [icosahedron]", "Zn4": "6 Zn (3 at 2.51 and 3 at 2.55 Å), 1 Pd at 2.93 Å and 5 Mg (2 at 2.98, 2 at 2.99 and 1 at 3.12 Å) [icosahedron]"}, "lowest_mixture_of_other_formulas": [{"formula": "MgZn2", "space_group": "P6_3/mmc", "share_of_atoms": 0.481, "formation_energy_eV_per_atom": -0.165, "structure_is_from": "the Materials Project"}, {"formula": "Mg2PdZn3", "space_group": "R-3m", "share_of_atoms": 0.269, "formation_energy_eV_per_atom": -0.409, "structure_is_from": "Alexandria"}, {"formula": "Pd2Zn11", "space_group": "I-43m", "share_of_atoms": 0.25, "formation_energy_eV_per_atom": -0.261, "structure_is_by_analogy": true}], "energy_above_that_mixture_meV_per_atom": 34}, "notes_on_the_results": {"notes": ["No lower state came from starting with parallel spins."]}, "run_times": {"relaxation_and_ground_state": ["The learned potential PET-MAD, first guess at the structure, which DFT may not use (12 atoms): 19 s on 4 vCPUs (Intel Xeon).", "r²SCAN single point, 5 runs (12 atoms): from 7 s (196 k-points, light settings) to 33 s (196 k-points, spin-polarised, light settings) on 4 vCPUs, summing to 1.9 min.", "r²SCAN relaxation (12 atoms, 242 k-points, 4 steps): 12 s on 16 vCPUs (Intel Xeon).", "r²SCAN single point with band energies (12 atoms, 256 k-points, bands at 150 k-points): 26 s on 16 vCPUs (AMD EPYC).", "Together these used 19 vCPU-minutes."]}}